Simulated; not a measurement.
{"formula": "Na4Al3Si3O12Br", "space_group": "P-43n", "property": "orbital make-up of the electronic states", "method": {"name": "r²SCAN, with Löwdin's projections of the states", "program": "our DFT code", "known_error": "In our tests on 61 crystals, our DFT code and VASP agreed within 0.05 eV on a centre and 1 point on a share nine times in ten, but another choice of orbitals often changes a share by 10 to 60% of itself, and typically moves a centre by 0.1 eV, or by 0.3 for an early metal's d and 0.7 for a metal's p."}, "notes": ["Our DFT code projects the states on free atoms' orbitals, made orthogonal by Löwdin's method, and our own script averages over energy, so counts and shares are approximate.", "A shell's centre is the mean energy of the middle 80% of its filled states, over all its element's atoms, and its marks are the means around their 10% and 90% points. Its count includes its share of the bonds, so a formally empty shell has one too.", "What a shell has below the lowest energy that is counted, as in the 2s bands of N, O and F, is left out, so its count can be short.", "Energies are from the valence-band top, and states are counted down to −12 eV. A shell may have gaps between its marks, so its centre is a mean and needn't be a level. Weight in a distant band can pull a mark far out, and the centre too.", "The shares of the highest filled and the lowest empty state are means over any states that are degenerate with them. Those within 0.3 eV can differ, since a flatter band nearby can outweigh that state.", "These states are calculated without spin–orbit coupling, which would split Br 4p.", "The remaining notes are on the crystal's structure and ground state.", "The gap in r²SCAN is typically 20 to 30% too narrow, by our tests."], "caution": "Some of these results are doubtful; see the notes after them.", "structure": {"cell": {"a": 8.925}, "sites": [["Na", "8e", 0.1856, 0.1856, 0.1856], ["Al", "6c", 0.25, 0.5, 0], ["Si", "6d", 0.25, 0, 0.5], ["O", "24i", 0.0595, 0.3601, 0.65], ["Br", "2a", 0, 0, 0]], "relaxed_in": "r²SCAN", "starting_structure": "a measured one from the Crystallography Open Database"}, "values": {"filled_shells": {"Al 3p": {"electrons_per_atom": 0.7, "centre_eV": -3.2, "lower_mark_eV": -5.2, "upper_mark_eV": -1.1}, "Si 3p": {"electrons_per_atom": 0.9, "centre_eV": -3.71, "lower_mark_eV": -4.9, "upper_mark_eV": -1.7}, "O 2p": {"electrons_per_atom": 5.2, "centre_eV": -2.12, "lower_mark_eV": -5.1, "upper_mark_eV": -0.4}, "Br 4p": {"electrons_per_atom": 5.7, "centre_eV": -0.05, "lower_mark_eV": -0.2, "upper_mark_eV": 0.0}}, "shares_within_0.3_eV_of_the_valence_band_top_percent": {"O 2p": 52, "Br 4p": 46, "the rest": 2}, "shares_within_0.3_eV_of_the_conduction_band_bottom_percent": {"O 2p": 1, "Al 3p": 1, "the rest": 97}, "shares_of_the_highest_filled_state_percent": {"Br 4p": 75, "O 2p": 23, "the rest": 2}, "shares_of_the_lowest_empty_state_percent": {"the rest": 100}}, "ground_state": {"method": "r²SCAN", "program": "our DFT code", "energy_above_hull_meV_per_atom": 0, "magnetic_order": "none"}, "notes_on_the_results": {"notes": ["The rest of the states lies in shells that aren't named, such as most elements' outer s, or in no orbital, as between the atoms. At the conduction-band bottom it is so large that the named shells are a poor description. Most metals' empty p shells aren't projected on, so their neighbours' counts and shares take in part of that weight."]}, "run_times": {"this_property": ["Our DFT code, r²SCAN single point with density of states (46 atoms, 3×3×3 k-mesh, 7×7×7 k-mesh for the density of states): 67 s on 16 vCPUs (AMD EPYC)."]}}